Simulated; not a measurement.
{"formula": "K3La2PrO6", "space_group": "C2/m", "property": "refractive index and optical absorption", "method": {"name": "r²SCAN by independent particles, moved to HSE06's gap, without excitons, local fields, phonons or spin–orbit coupling", "program": "our DFT code", "known_error": "We have no test with 4f electrons held in the core, and in our tests on 54 other crystals with direct gaps over 1.2 eV, it missed the refractive index measured below the gap by 3% on average."}, "notes": ["The 4f electrons of Pr are held in the core, so every transition from or to them is missing, and the real crystal can absorb light below these onsets. r²SCAN misplaces the f levels of La, so the transitions from or to them are unreliable.", "Coordinates of k are in the reciprocal axes of the conventional cell.", "The remaining notes are on the crystal's structure and ground state.", "Pr is calculated as trivalent, with its 4f electrons held in the core, so their moment and levels are left out. Its PAW file is pslibrary's, regenerated with an added f projector that was set by agreement with VASP.", "Pr's filled 4f level can really lie above the anions' bands, and narrow the gap greatly.", "The gap in r²SCAN is usually too narrow, unless a real 4f level lies inside it."], "values": {"refractive_index_at_long_wavelengths": 1.84, "electronic_permittivity": 3.38, "refractive_index_at_589_nm": 1.87, "refractive_index_at_589_nm_by_polarisation": {"perpendicular to the ab plane": 1.8, "along b": 1.9, "along a": 1.9}, "birefringence_at_long_wavelengths": 0.094, "birefringence_at_589_nm": 0.102, "abbe_number": 36, "onset_of_direct_absorption_at_1_per_μm_eV": 5.19, "onset_above_band_gap_eV": 0.01, "onset_of_direct_absorption_at_10_per_μm_eV": 5.52, "direct_absorption_at_589_nm_per_μm": 0, "efficiency_of_an_ideal_solar_cell_0.5_μm_thick_by_direct_absorption_percent": 0.0}, "structure": {"cell": {"a": 6.405, "b": 11.093, "c": 6.586, "beta": 108.91}, "sites": [["K", "2a", 0, 0, 0], ["K", "4g", 0, 0.3336, 0], ["La", "4h", 0, 0.1667, 0.5], ["Pr", "2d", 0, 0.5, 0.5], ["O", "4i", 0.2331, 0, 0.6939], ["O", "8j", 0.2304, 0.3343, 0.694]], "relaxed_in": "r²SCAN", "starting_structure": "a calculated one from the Alexandria database"}, "ground_state": {"method": "r²SCAN", "program": "our DFT code", "energy_above_hull_meV_per_atom": 0, "magnetic_order_without_4f_moments": "none"}, "notes_on_the_results": {"notes": ["Every transition is moved up by 1.00 eV, which makes the least direct gap 5.18 eV, as in HSE06. That is also its band gap.", "The transition across r²SCAN's least direct gap, at the zone-boundary point k = (0.5, 0.5, −0.5), is weak: its Kane energy 2|p|²/m is 0.72 eV, as a mean over polarisations. The first transition at that point whose mean Kane energy is 1 eV or more lies 2.05 eV higher.", "Some polarisation reaches 1 per μm at 5.18 eV, and at 5.36 eV all of them do, a spread of 0.18 eV. The first polarisation lies along a and the last perpendicular to the ab plane, 89° apart.", "Up to 12 eV, the mean ε₂, smoothed by 0.1 eV, has peaks of 2.8 at 6.4 eV, 4.4 at 7.6 eV and 4.6 at 10.1 eV.", "The onsets share the error of HSE06's gap. In our tests on crystals other than halides to which it gave 4 to 6 eV, HSE06 missed 14 measured band gaps by 0.4 eV on average, nearly always too narrow, and 28 edges of absorption by as much, either way."]}, "run_times": {"this_property": ["Our DFT code, HSE06 single point with band energies (12 atoms, 3×3×3 k-mesh, bands at 6 k-points): 2.5 min on 16 vCPUs (Intel Xeon).", "Our DFT code, r²SCAN single point with independent-particle optics (12 atoms, 84 k-points, 121 bands, k·p interpolation between the k-points): 69 s on 4 vCPUs (Intel Xeon).", "Our DFT code, r²SCAN single point with independent-particle optics (12 atoms, 84 k-points, 1 k-point for the optics, 53 empty bands): 19 s on 4 vCPUs (Intel Xeon).", "Together these used 46 vCPU-minutes."]}}